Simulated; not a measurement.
{"formula": "ScAgAl", "space_group": "P-6m2", "property": "orbital make-up of the electronic states", "method": {"name": "r²SCAN, with Löwdin's projections of the states", "program": "our DFT code", "known_error": "In our tests on 61 crystals, our DFT code and VASP agreed within 0.05 eV on a centre and 1 point on a share nine times in ten, but another choice of orbitals often changes a share by 10 to 60% of itself, and typically moves a centre by 0.1 eV, or by 0.3 for an early metal's d and 0.7 for a metal's p."}, "notes": ["Our DFT code projects the states on free atoms' orbitals, made orthogonal by Löwdin's method, and our own script averages over energy, so counts and shares are approximate.", "A shell's centre is the mean energy of the middle 80% of its filled states, over all its element's atoms, and its marks are the means around their 10% and 90% points. Its count includes its share of the bonds, so a formally empty shell has one too.", "Energies are from the Fermi level, and states are counted down to −12 eV, or −17 for Sc 3d and Al 3p. A shell may have gaps between its marks, so its centre is a mean and needn't be a level. Weight in a distant band can pull a mark far out, and the centre too.", "Densities of states are of both spins, and are converged to about 5%, except beside narrow peaks and in dips. Those at the Fermi level are averaged over about 0.1 eV, so beside a steep edge they take in its tail.", "The rest of the states lies in shells that aren't named, such as most elements' outer s, or in no orbital, as between the atoms. Most metals' empty p shells aren't projected on, so their neighbours' counts and shares take in part of that weight.", "The d shell of Sc is wide enough to take in part of the neighbours' states, so its weight in the filled states and at the Fermi level can be too high."], "caution": "The crystal's structure or ground state is in some doubt; see the notes after the results.", "values": {"filled_shells": {"Sc 3d": {"electrons_per_atom": 1.8, "centre_eV": -1.67, "lower_mark_eV": -5.4, "upper_mark_eV": -0.2}, "Ag 4d": {"electrons_per_atom": 9.7, "centre_eV": -5.44, "lower_mark_eV": -6.0, "upper_mark_eV": -4.5}, "Al 3p": {"electrons_per_atom": 2.7, "centre_eV": -2.42, "lower_mark_eV": -5.9, "upper_mark_eV": -0.6}}, "states_at_the_fermi_level_per_eV_per_atom": 0.63, "mean_states_per_eV_per_atom_in_ranges_from_the_fermi_level": {"−1.5 to 0 eV": 0.6, "−0.3 to 0 eV": 0.6, "0 to 0.3 eV": 0.58, "0 to 1.5 eV": 0.56}, "shares_at_the_fermi_level_percent": {"Sc 3d": 61, "Al 3p": 19, "Ag 4d": 4, "the rest": 15}, "states_at_the_fermi_level_per_eV_per_atom_of_its_element": {"Sc 3d": 1.16, "Ag 4d": 0.075, "Al 3p": 0.37}}, "structure": {"cell": {"a": 4.52, "c": 3.183}, "sites": [["Sc", "1a", 0, 0, 0], ["Ag", "1d", "1/3", "2/3", 0.5], ["Al", "1f", "2/3", "1/3", 0.5]], "relaxed_in": "r²SCAN", "starting_structure": "a calculated one from the Alexandria database"}, "ground_state": {"method": "r²SCAN", "program": "our DFT code", "energy_above_hull_meV_per_atom": 23, "magnetic_order": "ferromagnetic"}, "notes_on_the_results": {"notes": ["Within 1.5 eV of the Fermi level the density of states, per eV and atom and averaged over about 0.1 eV, is highest (0.80) at −1.05 eV. Within 1.5 eV of the Fermi level it is lowest (0.42) at −0.45 eV.", "The remaining notes are on the crystal's structure and ground state.", "Learned potentials relaxed some other structures of this formula and put them higher, and DFT didn't calculate them, so one may still be lower.", "DFT often gives a metal weak moments that the real one lacks, so this one's may not be real."]}, "run_times": {"this_property": ["Our DFT code, r²SCAN single point with density of states (3 atoms, 891 k-points, 6,069-point k-mesh for the density of states, spin-polarised): 50 s on 4 vCPUs (AMD EPYC)."]}}